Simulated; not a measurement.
{"formula": "Ti2Au3Zn3", "space_group": "R3m", "property": "optical response and colour of a metal", "method": {"name": "r²SCAN", "program": "dft", "known_error": "In our tests on 21 metals, its reflectance near 633 nm missed the measured one by 4 percentage points in the median, but by 19 to 28 in copper, TiN and AuAl₂, and in an earlier test by 38 in VN."}, "notes": ["The spectrum is that of independent particles, without local fields or spin–orbit coupling. The free electrons' damping isn't calculated, but taken as 0.1 eV. The transitions between bands are smeared by 0.1 eV, and their lifetimes, which would smooth peaks and dips, are left out.", "A reflectance is a flat surface's at normal incidence, and the colour is that of its mirror reflection in daylight. They and ε are means over polarisations. The film is free-standing and has that mean ε, and the sunlight is AM1.5G. The sphere is far smaller than the wavelength, and a value for a range is a mean over photon energy. The dip is the lowest clear local minimum from 390 to 750 nm, and its place is only rough.", "r²SCAN puts the filled d bands of Au too high, so any transitions from them begin too low, in a true metal by some tenths of an eV.", "The lowest plasmon is taken as the first energy at which ε₁ rises through zero with an ε₂ under 2, or under 5 if that zero is sharp. The strongest peak of energy loss can lie far higher. Over 8 eV ε₁ often grazes zero, so the plasmon can be many eV wide, and another zero could have counted. Its energy hasn't been tested against measurement."], "values": {"unscreened_plasma_energy_of_free_electrons_eV": 3.37, "least_unscreened_plasma_energy_over_polarisations_eV": 3.14, "polarisation_of_plasmon_and_onset": "none, as they are those of the mean ε", "lowest_plasmon_eV": 12.77, "interband_onset_eV": null, "reflectance_percent": {"450 nm": 43, "550 nm": 40, "633 nm": 43, "650 nm": 45}, "permittivity_at_633_nm": {"ε1": 1.5, "ε2": 12}, "dip_in_reflectance": {"wavelength_nm": 480, "reflectance_percent": 39}, "interband_ε2": {"0.5 eV": 58, "0.75 eV": 40, "1 eV": 43, "1.25 eV": 30, "1.5 eV": 20, "2 eV": 11, "3 eV": 20, "5 eV": 13}, "colour_CIELAB": {"L*": 69, "a*": 5, "b*": -4, "C*": 6}, "sunlight_absorbed_by_an_opaque_piece_percent": 47, "daylight_through_a_10_nm_film_percent": 36, "width_of_hyperbolic_range_eV": 0.0, "absorption_of_a_small_sphere_in_water_um2_per_um3": {"400 to 700 nm": 13, "700 to 1350 nm": 6.3}, "mean_interband_ε2_from_800_to_2500_nm": 37}, "structure": {"cell": {"a": 4.468, "c": 21.948}, "sites": [["Ti", "3a", 0, 0, 0], ["Ti", "3a", 0, 0, 0.4982], ["Au", "3a", 0, 0, 0.1248], ["Au", "3a", 0, 0, 0.3696], ["Au", "3a", 0, 0, 0.8787], ["Zn", "3a", 0, 0, 0.249], ["Zn", "3a", 0, 0, 0.6232], ["Zn", "3a", 0, 0, 0.7477]], "relaxed_in": "r²SCAN", "starting_structure": "a calculated one from the Alexandria database"}, "ground_state": {"method": "r²SCAN", "program": "dft", "energy_above_hull_meV_per_atom": 30, "magnetic_order": "none"}, "notes_on_the_results": {"notes": ["The free electrons' plasma energy is 3.37 eV (3.5 across c and 3.1 along c). The mean ε₁ first rises through zero at 0.74 eV, but with an ε₂ of 43 that is too damped to count as a plasmon. The lowest zero that is sharp, or has little loss, is the plasmon at 12.77 eV.", "Up to 8 eV, the mean ε₂ of the transitions between bands has a local peak of 20 at 3.0 eV. It is already over 1 at 0.3 eV, the lowest energy that is looked at, so no onset is given. A clear window, in which it stays under 1 just above the plasmon, is looked for only where the plasmon lies under 5 eV.", "Between 0.5 and 5 eV, a small sphere of it in water absorbs with its most prominent peak at 1.93 eV, where its cross-section for each volume is 15 μm² per μm³ and ε is 1.1 + 12i for the polarisation that absorbs most. By 5 eV that cross-section has risen further, to 41. The sphere's plasmon needs ε₁ near −3.5 and a small ε₂.", "From 0.96 eV to 1.02 eV, ε₁ is negative for one polarisation and positive for another. But to count as hyperbolic it has to be larger in size than ε₂ in both, and no such range is 0.05 eV wide. Within that stretch it comes nearest at 0.99 eV, where ε is −1.7 + 45i across c and 2.2 + 44i along c."]}, "run_times": {"this_property": ["r²SCAN single point with independent-particle optics (8 atoms, 500 k-points, 108 bands, k·p interpolation between the k-points): 97 s on 4 vCPUs (AMD EPYC)."]}}